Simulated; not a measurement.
{"step": "TiCpCl3* + H* → TiCpCl2* + HCl*", "abbreviations": {"Cp": "cyclopentadienyl, C5H5"}, "face": "Ti₅Si₃(0001)", "about": "Part of a network of reactions for the thermal atomic layer deposition of Ti5Si3 on itself. The slab was cut from the crystal at rev-vdW-DF2's lattice (a = 7.444, c = 5.105 Å), and is 7.7 Å thick, with its lowest 53% of atoms held and Si and Ti outermost. In rev-vdW-DF2 it had the lowest surface energy of 13 endings of 3 low-index faces that aren't polar, each in its smallest cell, at chemical potentials midway between those of the film's equilibria with its two neighbouring solids. It's a magnet in rev-vdW-DF2, with up to 0.3 μB on an atom, and the learned potentials that proposed its structures take no spin. In rev-vdW-DF2's tests of this slab with Cl, CO and an adatom, a finer k-mesh than the energies' moved an energy of adsorption by up to 0.005 eV (0.2%), and more held layers by 0.08 eV (3.8%), where the percentages are of those energies' mean size. The moments lie in the slab's held underside, and the calculated crystal has none. They vary by a few μB a cell with the method and the k-mesh, at little cost in energy. r²SCAN+rVV10 would make the clean slab a stronger magnet, and 10 meV an atom lower than without spin, but that state isn't used.", "method": "Plane-wave PAW DFT in our DFT code. rev-vdW-DF2 made the structures and vibrations, from starts that learned potentials proposed, and r²SCAN+rVV10, optB88-vdW and RPBE are single points on those structures. optB88-vdW is close kin to rev-vdW-DF2, so their agreement shows little, and RPBE has no dispersion, so it binds large fragments too weakly. A star marks what is adsorbed. Each fragment is alone in its cell on a clean face, where a film that grows is crowded and rough. Energies are electronic, with no zero-point energy unless they say so. The slab is Ti54Si36, with its lowest 48 atoms held, in a cell of 1.44 nm² by 25 Å, with a dipole correction. Its k-mesh is 2×2 shifted for structures and 3×3 shifted for energies, which are extrapolated from a Gaussian smearing of 0.2 eV. Each energy had a search for lower electronic states. rev-vdW-DF2's also tested for a magnet, and the other methods have spin only where it found one. Wavenumbers are with the slab held still, so by the reduced mass the stretch of a bond to one of its atoms is too low, by up to about half where that atom is much the lighter. Reactants and products are each at their lowest found, and apart, from runs that aren't among those timed here. For a metal complex that any cycle doses, a whole silane, H2, O2, O3 and N2O, that is only among the forms in which it lands from the gas. Atoms count as bonded within 1.22 times the sum of their covalent radii plus 0.1 Å, and hollows of different stacking aren't told apart.", "search": "The learned potential PET-MAD began 36 scans and 80 guesses with the bonds half made, and refined the lowest. Another learned potential climbed from 32 copies of the lowest tops. DFT tried 1 of the lowest paths, and a lower one may exist. Moves between sites and conformers are taken to be faster than the step. One calculator jumped between all these structures, which is the likely cause of any warning on its trajectory's energy.", "known_errors": ["Against 15 barriers of small molecules on Ru, Rh, Ir and NiAl, derived from measurements (three are those of functionals that match molecular beams, one of them RPBE), the mean absolute error was 0.41 eV (46% of the mean size) in rev-vdW-DF2, 0.50 (55%) in r²SCAN+rVV10, 0.35 (39%) in optB88-vdW and 0.16 (18%) in RPBE. On average rev-vdW-DF2 put the 7 from the gas 0.56 eV (77%) too low, the 5 splittings on the surface 0.29 eV (31%) too low and the 3 recombinations 0.28 eV (22%) too high. In rev-vdW-DF2, 29 differences between them of over 0.2 eV (0.87 on average) were 58% off, and 86% had the right sign. So rev-vdW-DF2 missed our pass mark (0.2 eV and 25%, with differences under 50% off and 85% right in sign). RPBE met it. Trends between faces are barely tested. No measured case had a halogen, a precursor or a large ligand, or was on Mo or a silicide.", "In all 26 whole reactions that were checked against tabulated enthalpies (of metal halides, carbonyls and RuO₄), all four methods put the way from the gaseous precursor to the film too far uphill, by a mean 1.6 to 1.9 eV a molecule (47% to 57% of the mean size). Their spread doesn't show this error, and how it's shared among the steps is unknown.", "A random 162 steps were searched again on PET-MAD alone, about three times as hard and from another seed. In rev-vdW-DF2 its top was over 0.1 eV lower (about 14% of a typical barrier) in 24, and that much higher in 11. Only 10 of the lower ones were converged saddles that lead to the products, and those were at most 0.5 eV lower.", "As a test of the program alone, VASP made r²SCAN+rVV10 single points on the same structures for 1099 steps of smaller fragments without spin. Its barriers differed from our DFT code's by a mean 0.004 eV (0.6% of their mean size), and by at most 0.03."], "outcome": "On the lowest proposed path DFT couldn't converge this step's saddle, so the barrier is only an estimate, which may be too high or too low. The top is no stationary point: DFT relaxed it with its reacting coordinates held where PET-MAD's path was highest, and with springs on any other bond within the adsorbate that was about to part. ", "reaction_energy_eV": {"rev-vdW-DF2": 1.06, "r²SCAN+rVV10": 1.28, "optB88-vdW": 1.28, "RPBE": 1.54, "range": "0.48 eV, 37% of their mean size (0.22 eV without RPBE)", "signs": "agree"}, "in_rev-vdW-DF2": {"apart": {"TiCpCl3*": "Ti to 2 Ti; Cl to 1 Ti (×3)", "H*": "H to 3 Ti", "TiCpCl2*": "Ti to 3 Si and 4 Ti; C to 1 Ti (×3); C to 2 Ti (×2); Cl to 1 Ti (×2)", "HCl*": "Cl to 1 Ti"}, "at_the_top": {"bonds_to_the_slab_Å": {"Ti1–Si(s)": [2.42], "Ti1–Ti(s)": [3.24, 3.27, 3.28], "C4–Ti(s)": [2.49], "H5–Ti(s)": [2.05], "Cl12–Ti(s)": [2.66], "Cl13–Ti(s)": [2.44], "Cl14–Ti(s)": [2.41]}, "own_bonds_Å": {"Ti1–C2": 2.33, "Ti1–C4": 2.29, "C2–C4": 1.44, "Ti1–C6": 2.34, "C4–C6": 1.44, "Ti1–C8": 2.39, "C6–C8": 1.42, "Ti1–C10": 2.38, "C2–C10": 1.42, "C8–C10": 1.42, "Ti1–Cl13": 2.43, "Ti1–Cl14": 2.39, "Cl12–H15": 1.28}, "bader_charge_e": -0.49, "bader_charges_e": {"Ti1": 1.47, "C2": -0.15, "C4": -0.31, "C6": -0.14, "C8": -0.11, "C10": -0.12, "Cl12": -0.35, "Cl13": -0.68, "Cl14": -0.66}, "work_function_eV": {"clean": 4.54, "with_it": 3.98}, "d_band_centre_of_the_bonded_atoms_when_clean_eV": 0.95, "moment_of_the_cell_μB": {"clean": 2.07, "with_it": 1.45}, "largest_move_of_a_slab_atom_Å": 0.37, "wavenumbers_cm-1": "350i 39i 53 69 82 92 101 119 126 133 149 181 208 223 228 255 277 324 334 375 583 601 770 792 803 820 845 883 896 981 1034 1052 1094 1137 1211 1313 1364 1406 1409 2599 2791 3124 3126 3138 3150"}}, "notes": ["TiCpCl3* is taken as it lands from the gas, with no full bond from its Ti to the slab. A form with one may be much lower, and may be the one in which it lands on another face."], "doubts": ["Some of these results are doubtful; see the notes after them."], "notes_on_the_results": {"doubts": ["TiCpCl3* has no spin in r²SCAN+rVV10, which would make the slab a stronger magnet. Its energy includes rev-vdW-DF2's change with spin less the clean slab's, of -0.01 eV.", "TiCpCl3* had the program's warning on its electronic state: unconfirmed state.", "H* has no spin in r²SCAN+rVV10, which would make the slab a stronger magnet. Its energy includes rev-vdW-DF2's change with spin less the clean slab's, of -0.03 eV.", "H* had the program's warning on its electronic state: changed order, unconfirmed state.", "TiCpCl2* has no spin in r²SCAN+rVV10, which would make the slab a stronger magnet. Its energy includes rev-vdW-DF2's change with spin less the clean slab's, of -0.05 eV.", "TiCpCl2* had the program's warning on its electronic state: unconfirmed state.", "TiCpCl2* has a ring that lies on the slab, and holds its Ti by only one carbon, so it's well on the way to splitting.", "HCl* has no spin in r²SCAN+rVV10, which would make the slab a stronger magnet. Its energy includes rev-vdW-DF2's change with spin less the clean slab's, of -0.01 eV.", "HCl* had the program's warning on its electronic state: unconfirmed state.", "The top has no spin in r²SCAN+rVV10, which would make the slab a stronger magnet. Its energy includes rev-vdW-DF2's change with spin less the clean slab's, of 0.00 eV.", "The top had the program's warning on its electronic state: unconfirmed state."]}, "run_times": ["a search for a fragment's poses with the learned potential PET-MAD (104 atoms): 1,333 s on 16 vCPUs (AMD EPYC).", "a search for a step's saddles with the learned potential PET-MAD (105 atoms): 3,678 s on 16 vCPUs (AMD EPYC).", "rev-vdW-DF2 search for a saddle and its ends in our DFT code, with the learned potential PET-MAD choosing the steps (105 atoms): 14,440 s on 16 vCPUs (AMD EPYC).", "rev-vdW-DF2 relaxation of a slab in our DFT code (90 atoms): 360 s on 16 vCPUs (AMD EPYC).", "rev-vdW-DF2 single point on a slab in our DFT code, with a search for lower electronic states, 4 runs (90 to 105 atoms): 38 to 9,352 s each on 16 vCPUs (AMD EPYC, Intel Xeon).", "r²SCAN+rVV10 single point on a slab in our DFT code, with a search for lower electronic states, 2 runs (90 to 105 atoms): 214 to 334 s each on 16 vCPUs (AMD EPYC, Intel Xeon).", "optB88-vdW single point on a slab in our DFT code, with a search for lower electronic states (90 atoms): 889 s on 16 vCPUs (AMD EPYC).", "RPBE single point on a slab in our DFT code, with a search for lower electronic states (90 atoms): 1,175 s on 16 vCPUs (AMD EPYC).", "searches for saddles and their ends with a learned potential, and not DFT (105 atoms): 16 s on one shared H100.", "rev-vdW-DF2 single point on a slab in our DFT code, with a search for lower electronic states (105 atoms): 834 s on 32 vCPUs (AMD EPYC).", "optB88-vdW single point on a slab in our DFT code, with a search for lower electronic states (105 atoms): 924 s on 32 vCPUs (AMD EPYC).", "RPBE single point on a slab in our DFT code, with a search for lower electronic states (105 atoms): 953 s on 32 vCPUs (AMD EPYC).", "rev-vdW-DF2 force constants of an adsorbate by finite differences in our DFT code, 3 runs (105 atoms): 1,451 to 3,925 s each on 16 vCPUs (AMD EPYC, Intel Xeon)."]}